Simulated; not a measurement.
{"formula": "Rb3UCl6", "space_group": "P2_1/c", "property": "relaxed structure and formation energy", "method": {"name": "r²SCAN+U (U = 1 eV on uranium)", "program": "dft", "known_error": "On oxides and halides of Ce and uranium in our tests, it missed measured formation enthalpies by 0.04 eV per atom on average."}, "notes": ["A learned potential took the relaxation's first steps, and DFT finished it. No distortion of lower symmetry was looked for, except any that an order of spins or orbitals brings, so the crystal may be unstable against one.", "The values with spin–orbit coupling rest on a further run, with no atom moved and the spins started along c. All the others leave it out.", "The hull is built from a list of measured and predicted phases of these elements, in the same method. Most of those were relaxed by a learned potential and then loosely by DFT, which in a few left the potential's cell as it was.", "The energies of the metals with a U, and of O₂, F₂ and Cl₂, each have a shift that is fitted to measured formation enthalpies.", "A label such as Rb1 counts that element's sites, in the structure's order.", "The formation energy is relative to bcc Rb, uranium's fitted energy and Cl₂'s fitted energy.", "Our list of phases has no other structure of this formula, so none was compared.", "The moments on uranium are the spins alone, without the orbital moment, which opposes the spin and is usually as large or larger. The real moments on uranium, and their order, may be quite different, or they may vanish.", "Uranium has no stable isotope, so this crystal is radioactive.", "The formation energy isn't corrected for spin–orbit coupling.", "In our tests on UO₂, CeO₂ and CeF₃, the gap in r²SCAN+U was about 1 to 3 eV too narrow (against the measured gaps in Chen and Kaltsoyannis, J. Phys. Chem. C 126, 11426, 2022; Lukens et al., Chemical Science, 2023; and Itoh et al., Journal of Luminescence, 2009).", "With spin–orbit coupling a gap in r²SCAN+U is usually too narrow, so it needn't be nearer the real one than the gap without.", "r²SCAN+U can choose the wrong magnetic order, or give one to a crystal that really has none."], "caution": "Some of these results are doubtful; see the notes after them.", "values": {"formation_energy_eV_per_atom": -2.273, "energy_above_hull_meV_per_atom": 20, "band_gap_eV": 2.51, "gap_is_direct": true, "least_direct_gap_eV": 2.51, "density_g_per_cm3": 3.27, "volume_Å3_per_atom": 35.88, "magnetic_order": "ferromagnetic", "kind_of_order_is_decided_in_this_method": false, "net_moment_μB_per_formula_unit": 3.0, "band_gap_with_spin_orbit_eV": 2.25, "dimensions_of_bonding": 3, "is_polar": false, "nearest_neighbours_Å": {"U–Cl": 2.77, "Rb–Cl": 3.2}, "neighbours": {"Rb1": "6 Cl (2 at 3.20, 2 at 3.24 and 2 at 3.29 Å) [RbCl₆ octahedron, angles 81 to 99°]", "Rb2": "7 Cl at 3.28 to 3.78 Å [1 more Cl at 4.30 Å]", "U": "6 Cl (4 at 2.77 and 2 at 2.79 Å) [UCl₆ octahedron]", "Cl1": "1 U at 2.77 Å and 4 Rb at 3.20 to 3.78 Å", "Cl2": "1 U at 2.79 Å and 3 Rb (1 at 3.29, 1 at 3.35 and 1 at 3.45 Å)", "Cl3": "1 U at 2.77 Å and 3 Rb (1 at 3.24, 1 at 3.28 and 1 at 3.30 Å)"}, "lowest_mixture_of_other_formulas": [{"formula": "Rb2UCl5", "space_group": "Pnma", "share_of_atoms": 0.8, "formation_energy_eV_per_atom": -2.313, "structure_is_from": "the Materials Project"}, {"formula": "RbCl", "space_group": "Fm-3m", "share_of_atoms": 0.2, "formation_energy_eV_per_atom": -2.213, "structure_is_from": "the Materials Project"}], "energy_above_that_mixture_meV_per_atom": 20}, "structure": {"cell": {"a": 7.773, "b": 8.338, "c": 13.265, "beta": 123.41}, "sites": [["Rb", "2a", 0, 0, 0], ["Rb", "4e", 0.2119, 0.0733, 0.7409], ["U", "2d", 0.5, 0, 0.5], ["Cl", "4e", 0.1585, 0.1769, 0.4472], ["Cl", "4e", 0.2529, 0.7264, 0.4206], ["Cl", "4e", 0.4017, 0.0632, 0.2689]], "relaxed_in": "r²SCAN+U (U = 1 eV on uranium)", "before_relaxation": {"source": "a calculated one from the Alexandria database", "space_group": "P2_1/c", "cell": {"a": 7.89, "b": 8.348, "c": 13.66, "beta": 124.22}, "sites": [["Rb", "2a", 0, 0, 0], ["Rb", "4e", 0.2181, 0.0679, 0.7435], ["U", "2d", 0.5, 0, 0.5], ["Cl", "4e", 0.1632, 0.1793, 0.445], ["Cl", "4e", 0.2544, 0.728, 0.4237], ["Cl", "4e", 0.3993, 0.0585, 0.2736]]}}, "notes_on_the_results": {"notes": ["The magnetic order is undecided, since the lowest states are too close to rank with confidence. The spins lie 7.8 Å or more apart and hardly couple, so they would be paramagnetic at all but the lowest temperatures.", "Occupations of the f shells' natural orbitals, out of 1 for each spin, with U = 1 eV on uranium: U, majority 1.00 × 3, 0.04 × 3, 0.00 and minority 0.04 × 2, 0.03, 0.01 × 3, 0.00. These 5f orbitals are found without spin–orbit coupling, which would mix them, so the real states are combinations of them.", "The electrons with a U may settle in several states, and this is the lowest that a search found in this cell.", "The band gap is direct, at Γ. Both edges of the gap belong to the majority spin."]}, "run_times": {"relaxation_and_ground_state": ["The learned potential PET-OMat, first guess at the structure, which DFT may not use (20 atoms): 9 s on 4 vCPUs (Intel Xeon).", "r²SCAN+U single point, 10 runs (spin-polarised): from 16 s (20 atoms, 18 k-points, light settings) to 1.7 min (20 atoms, 18 k-points) on 16 vCPUs (Intel Xeon), summing to 5.5 min.", "r²SCAN+U single point, 4 runs (20 atoms, light settings): from 39 s (8 k-points, spin-polarised) to 83 s (18 k-points) on 4 vCPUs (Intel Xeon), summing to 3.8 min.", "r²SCAN+U search for the lowest filling of the orbitals, 2 runs (20 atoms, 4 k-points, spin-polarised, light settings): 66 s to 2.5 min each on 4 vCPUs (Intel Xeon).", "r²SCAN+U relaxation, 3 runs (20 atoms, spin-polarised): from 97 s (60 k-points, 2 steps) to 4.3 min (18 k-points, 9 steps) on 16 vCPUs, summing to 10 min.", "r²SCAN+U single point with band energies, 3 runs (20 atoms, spin-polarised): from 27 s (12 k-points, bands at 13 k-points) to 93 s (60 k-points, bands at 15 k-points) on 16 vCPUs (Intel Xeon), summing to 3.4 min.", "r²SCAN+U+SOC single point with band energies, 2 runs (20 atoms, 12 k-points): 4.6 min (bands at 13 k-points) and 32 min (with a search for the band edges over many further k-points) on 16 vCPUs (Intel Xeon).", "Together these used 15 vCPU-hours."]}}